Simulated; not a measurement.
{"step": "cyclo[CH2CH2CH2CH2CH2CH2CH2CH2]* → cyclo[CH2CH2CH2CH2CH2CH2CH2CH]* + H*", "face": "Rh(211)", "about": "Part of a network of reactions for the thermal atomic layer deposition of Rh on itself. The slab was cut from the crystal at rev-vdW-DF2's lattice (a = 3.811 Å), and is 8.4 Å thick, with its lowest 50% of atoms held. It has (111) terraces three atoms wide, between (100) steps. In rev-vdW-DF2's tests of this slab with Cl, CO and an adatom, a finer k-mesh than the energies' moved an energy of adsorption by up to 0.02 eV (1.3%), a wider cell (where the site was the same) by 0.006 eV (0.4%), and more held layers by 0.03 eV (1.7%), where the percentages are of those energies' mean size. The clean slab has no moment in rev-vdW-DF2, but r²SCAN+rVV10 has a magnetic state that is 2 meV an atom lower, which isn't used.", "method": "Plane-wave PAW DFT in our DFT code. rev-vdW-DF2 made the structures and vibrations, from starts that learned potentials proposed, and r²SCAN+rVV10, optB88-vdW and RPBE are single points on those structures. optB88-vdW is close kin to rev-vdW-DF2, so their agreement shows little, and RPBE has no dispersion, so it binds large fragments too weakly. A star marks what is adsorbed. Each fragment is alone in its cell on a clean face, where a film that grows is crowded and rough. Energies are electronic, with no zero-point energy unless they say so. The slab is Rh72, with its lowest 36 atoms held, in a cell of 1.07 nm² by 27.5 Å, with a dipole correction. Its k-mesh is 2×2 shifted for structures and 3×3 for energies, which are extrapolated from a Gaussian smearing of 0.2 eV. Each energy had a search for lower electronic states. rev-vdW-DF2's also tested for a magnet, and the other methods have spin only where it found one. Wavenumbers are with the slab held still, so by the reduced mass the stretch of a bond to one of its atoms is too low, by up to about half where that atom is much the lighter. Reactants and products are each at their lowest found, and apart, from runs that aren't among those timed here. Free molecules and solids were relaxed in rev-vdW-DF2 too, in cells and meshes of their own, and each method has one cutoff for them and the slab. Atoms count as bonded within 1.22 times the sum of their covalent radii plus 0.1 Å, and hollows of different stacking aren't told apart.", "search": "The learned potential PET-MAD began 18 scans and 40 guesses with the bonds half made, and refined the lowest, which it also tried at 24 other places. Another learned potential climbed from 32 copies of the lowest tops. DFT tried 4 of the lowest paths, and a lower one may exist. Moves between sites and conformers are taken to be faster than the step. One calculator jumped between all these structures, which is the likely cause of any warning on its trajectory's energy.", "known_errors": ["Against 15 barriers of small molecules on Ru, Rh, Ir and NiAl, derived from measurements (three are those of functionals that match molecular beams, one of them RPBE), the mean absolute error was 0.41 eV (46% of the mean size) in rev-vdW-DF2, 0.50 (55%) in r²SCAN+rVV10, 0.35 (39%) in optB88-vdW and 0.16 (18%) in RPBE. On average rev-vdW-DF2 put the 7 from the gas 0.56 eV (77%) too low, the 5 splittings on the surface 0.29 eV (31%) too low and the 3 recombinations 0.28 eV (22%) too high. In rev-vdW-DF2, 29 differences between them of over 0.2 eV (0.87 on average) were 58% off, and 86% had the right sign. So rev-vdW-DF2 missed our pass mark (0.2 eV and 25%, with differences under 50% off and 85% right in sign). RPBE met it. Trends between faces are barely tested. No measured case had a halogen, a precursor or a large ligand, or was on Mo or a silicide.", "A random 162 steps were searched again on PET-MAD alone, about three times as hard and from another seed. In rev-vdW-DF2 its top was over 0.1 eV lower (about 14% of a typical barrier) in 24, and that much higher in 11. Only 10 of the lower ones were converged saddles that lead to the products, and those were at most 0.5 eV lower.", "As a test of the program alone, VASP made r²SCAN+rVV10 single points on the same structures for 1099 steps of smaller fragments without spin. Its barriers differed from our DFT code's by a mean 0.004 eV (0.6% of their mean size), and by at most 0.03."], "outcome": "The top is a saddle that was converged on DFT's forces, with a negative curvature along its mode. DFT relaxations from its two sides gave the structures before and after it. Those could stop at 0.05 eV/Å, so either may be a shelf and no true minimum.", "top_above_the_reactants_eV": {"rev-vdW-DF2": 0.49, "r²SCAN+rVV10": 0.51, "optB88-vdW": 0.57, "RPBE": 0.55, "range": "0.08 eV, 15% of their mean size (0.08 eV without RPBE)"}, "top_above_the_free_molecule_eV": {"rev-vdW-DF2": -0.47, "r²SCAN+rVV10": -0.76, "optB88-vdW": -0.52, "RPBE": 1.0, "range": "1.76 eV, 256% of their mean size (0.29 eV without RPBE)", "signs": "differ, but only by RPBE's"}, "reaction_energy_eV": {"rev-vdW-DF2": -0.19, "r²SCAN+rVV10": -0.26, "optB88-vdW": -0.12, "RPBE": 0.0, "range": "0.26 eV, 182% of their mean size (0.14 eV without RPBE)", "signs": "too near zero to tell"}, "rates": {"about": "By transition-state theory, at kT/h over the highest in free energy of the top and the two sides, with no tunnelling, diffusion or count of equivalent paths. Where two fragments meet, a constant is per site, and is to be multiplied by both coverages. The adsorbate's atoms vibrate harmonically on a rigid slab, with imaginary modes and those under 50 cm⁻¹ raised to that, which understates the entropy of what is loosely bound.", "°C": [200, 300, 400], "forward": {"rev-vdW-DF2_zero_point_change_to_the_top_eV": -0.16, "rev-vdW-DF2_prefactor_over_the_top_at_300_°C_per_s": "5.2e+12", "log10_rate_constant_per_s": {"rev-vdW-DF2": [9.1, 9.7, 10.2], "r²SCAN+rVV10": [8.9, 9.6, 10.1], "optB88-vdW": [8.2, 9.1, 9.7], "RPBE": [8.5, 9.3, 9.9], "range": [0.9, 0.6, 0.5], "range_without_RPBE": [0.9, 0.6, 0.5]}}, "backward": {"rev-vdW-DF2_zero_point_change_to_the_top_eV": -0.01, "rev-vdW-DF2_prefactor_over_the_top_at_300_°C_per_s": "1.1e+13", "log10_rate_constant_per_s": {"rev-vdW-DF2": [5.9, 7.1, 8.1], "r²SCAN+rVV10": [5.0, 6.4, 7.4], "optB88-vdW": [5.8, 7.1, 8.0], "RPBE": [7.2, 8.3, 9.0], "range": [2.2, 1.9, 1.6], "range_without_RPBE": [0.9, 0.7, 0.7]}}, "from_the_gas": {"about": "Of an ideal gas that is trapped at every collision, and then either leaves or takes this step, on 15 sites a nm².", "collisions_per_site_and_s_at_10_Pa": [7600.0, 6900.0, 6400.0], "log10_chance_per_collision": {"rev-vdW-DF2": [0.0, 0.0, 0.0], "r²SCAN+rVV10": [0.0, 0.0, 0.0], "optB88-vdW": [0.0, 0.0, 0.0], "RPBE": [-12.9, -11.2, -10.0], "range": [12.9, 11.2, 10.0], "range_without_RPBE": [0.0, 0.0, 0.0]}}}, "in_rev-vdW-DF2": {"apart": {"cyclo[CH2CH2CH2CH2CH2CH2CH2CH2]*": "H to 1 Rh", "cyclo[CH2CH2CH2CH2CH2CH2CH2CH]*": "C to 1 Rh", "H*": "H to 2 Rh"}, "along_the_path": {"before": {"eV_against_the_top_on_the_structures_mesh": -0.46, "parting_C7–H8_Å": 1.14, "bonded": "H to 1 Rh"}, "top": {"eV_against_the_top_on_the_structures_mesh": 0.0, "parting_C7–H8_Å": 1.63, "bonded": "C to 1 Rh; H to 2 Rh"}, "after": {"eV_against_the_top_on_the_structures_mesh": -0.39, "parting_C7–H8_Å": 2.65, "bonded": "C to 2 Rh; H to 2 Rh; H to 1 Rh"}}, "at_the_top": {"bonds_to_the_slab_Å": {"C7–Rh(s)": [2.23], "H8–Rh(s)": [1.69, 1.89]}, "own_bonds_Å": {"C1–C4": 1.53, "C4–C7": 1.53, "C7–C10": 1.53, "C10–C13": 1.53, "C13–C16": 1.53, "C16–C19": 1.53, "C1–C22": 1.53, "C19–C22": 1.53}, "bader_charge_e": -0.03, "bader_charges_e": {"C1": 0.03, "C4": 0.05, "C7": -0.11, "C10": 0.04, "C13": 0.03, "C16": 0.05, "C19": 0.03, "C22": 0.05}, "work_function_eV": {"clean": 5.15, "with_it": 4.37}, "d_band_centre_of_the_bonded_atoms_when_clean_eV": -1.6, "largest_move_of_a_slab_atom_Å": 0.08, "wavenumbers_cm-1": "620i 38 50 57 69 80 128 179 211 291 314 325 333 381 428 451 566 661 693 755 765 781 804 828 865 897 935 982 983 1009 1065 1082 1090 1103 1131 1164 1211 1215 1249 1257 1263 1274 1302 1317 1330 1341 1353 1354 1362 1378 1394 1401 1405 1408 1419 1430 1566 2582 2771 2785 2803 2864 2874 2893 2907 2917 2932 2935 2937 2943 2953 2959", "structure_Å": "C1 0.00 0.00 3.10; H2 -0.81 -0.58 3.57; H3 -0.35 0.10 2.03; C4 1.25 -0.88 3.13; H5 1.63 -0.90 4.17; H6 0.93 -1.90 2.90; C7 2.45 -0.58 2.23; H8 1.61 0.15 1.04; H9 3.04 -1.53 2.18; C10 3.45 0.52 2.60; H11 4.39 0.27 2.08; H12 3.65 0.42 3.68; C13 3.16 1.99 2.29; H14 2.84 2.08 1.22; H15 4.13 2.51 2.35; C16 2.17 2.78 3.16; H17 2.43 2.65 4.22; H18 2.36 3.85 2.94; C19 0.67 2.54 2.96; H20 0.46 2.42 1.87; H21 0.15 3.47 3.24; C22 0.02 1.39 3.74; H23 0.48 1.32 4.74; H24 -1.03 1.67 3.91; Rh(s) 2.24 -1.07 0.07; Rh(s) 0.10 0.65 0.04"}}, "notes": ["In RPBE the reactant lies above the free molecule at this structure, so that method's rates here mean little.", "No barrier was sought between the gas and its adsorbed state."], "run_times": ["a search for a fragment's poses with the learned potential PET-MAD (96 atoms): 703 s on 16 vCPUs (AMD EPYC).", "a search for a step's saddles with the learned potential PET-MAD (96 atoms): 966 s on 16 vCPUs (Intel Xeon).", "rev-vdW-DF2 search for a saddle and its ends in our DFT code, with the learned potential PET-MAD choosing the steps, 2 runs (96 atoms): 1,158 to 1,810 s each on 16 vCPUs (AMD EPYC, Intel Xeon).", "rev-vdW-DF2 relaxation of a slab in our DFT code (72 atoms): 34 s on 16 vCPUs (AMD EPYC).", "rev-vdW-DF2 single point on a slab in our DFT code, with a search for lower electronic states, 3 runs (72 to 96 atoms): 21 to 1,269 s each on 16 vCPUs (AMD EPYC, Intel Xeon).", "r²SCAN+rVV10 single point on a slab in our DFT code, with a search for lower electronic states, 2 runs (72 to 96 atoms): 139 to 201 s each on 16 vCPUs (AMD EPYC).", "optB88-vdW single point on a slab in our DFT code, with a search for lower electronic states, 2 runs (72 to 96 atoms): 38 to 68 s each on 16 vCPUs (AMD EPYC).", "RPBE single point on a slab in our DFT code, with a search for lower electronic states, 2 runs (72 to 96 atoms): 29 to 102 s each on 16 vCPUs (AMD EPYC).", "searches for saddles and their ends with a learned potential, and not DFT (96 atoms): 24 s on one shared H100.", "rev-vdW-DF2 force constants of an adsorbate by finite differences in our DFT code, 4 runs (96 atoms): 795 to 1,364 s each on 16 vCPUs (AMD EPYC, Intel Xeon)."]}